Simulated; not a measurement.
{"formula": "Mg2TiTa2N6", "space_group": "C2/m", "property": "Seebeck coefficient against doping and temperature", "of": {"carriers": "holes"}, "method": {"name": "Boltzmann equation at a constant relaxation time, on HSE06's bands with spin–orbit coupling, as our own script fitted them to its levels and r²SCAN's", "program": "The DFT code and BoltzTraP2 26.3.1", "known_error": "In our only tests with gaps over 1 eV in r²SCAN, on three oxides and TiCoSb, whose gaps reach 2.2 eV, it fell short of all 14 measured coefficients, typically by a third."}, "notes": ["BoltzTraP2 interpolated the bands from 604 k-points that symmetry leaves distinct, and misses further points near the edges by about 1 meV.", "Each mass is that of one parabolic band with as many holes and the same conductivity or Seebeck coefficient.", "The values without an axis are for grains of all orientations side by side. In so low a symmetry the axes are the conductivity's principal ones, which are found anew at each doping and temperature.", "While one sign of carrier conducts, the coefficient depends on how the relaxation time changes with energy, and not on its length. The second set of values has scattering in proportion to the density of states, which in doped crystals missed measurements by more, nearly always falling short, and sometimes had the wrong sign.", "Doping only moves the Fermi level in the static crystal's bands, which is crude at 10²¹ per cm³. Phonon drag and polarons are left out, and whether the crystal can be so doped or so heated isn't calculated."], "caution": "Some of these results are doubtful; see the notes after them.", "structure": {"cell": {"a": 5.28, "b": 9.208, "c": 5.334, "beta": 108.17}, "sites": [["Mg", "4g", 0, 0.1656, 0], ["Ti", "2c", 0, 0, 0.5], ["Ta", "4h", 0, 0.3355, 0.5], ["N", "4i", 0.2496, 0, 0.2834], ["N", "8j", 0.2324, 0.1732, 0.7223]], "relaxed_in": "r²SCAN", "starting_structure": "a calculated one from the Alexandria database"}, "values": {"net_doping_per_cm3": [1e+18, 1e+19, 1e+20, 1e+21], "seebeck_coefficient_microvolt_per_K": {"300 K": [467, 276, 129, 68], "600 K": [611, 415, 238, 116], "900 K": [699, 501, 312, 153]}, "seebeck_coefficient_with_scattering_by_density_of_states_microvolt_per_K": {"300 K": [391, 202, 56, -2], "600 K": [500, 305, 128, 33], "900 K": [577, 380, 193, 67]}, "seebeck_coefficient_by_axis_microvolt_per_K": {"best conducting": {"300 K": [467, 275, 130, 57], "600 K": [605, 410, 231, 104], "900 K": [688, 490, 300, 142]}, "second": {"300 K": [468, 276, 128, 56], "600 K": [603, 407, 228, 103], "900 K": [685, 488, 298, 141]}, "third": {"300 K": [464, 274, 143, 158], "600 K": [740, 545, 376, 194], "900 K": [820, 621, 424, 215]}}, "conductivity_over_relaxation_time_1e18_per_ohm_m_s": {"300 K": [0.058, 0.57, 5.2, 42], "600 K": [0.05, 0.5, 4.7, 39], "900 K": [0.043, 0.43, 4.2, 36]}, "conductivity_over_relaxation_time_by_axis_1e18_per_ohm_m_s": {"best conducting": {"300 K": [0.085, 0.83, 7.6, 57], "600 K": [0.072, 0.71, 6.8, 52], "900 K": [0.06, 0.6, 5.8, 47]}, "second": {"300 K": [0.083, 0.82, 7.5, 54], "600 K": [0.07, 0.7, 6.6, 49], "900 K": [0.058, 0.58, 5.6, 45]}, "third": {"300 K": [0.0055, 0.054, 0.47, 14], "600 K": [0.0073, 0.073, 0.81, 16], "900 K": [0.012, 0.12, 1.3, 17]}}, "undoped_seebeck_coefficient_microvolt_per_K": {"900 K": -41}, "undoped_seebeck_coefficient_with_scattering_by_density_of_states_microvolt_per_K": {"900 K": -244}, "undoped_seebeck_coefficient_by_axis_microvolt_per_K": {"best conducting": {"900 K": -34}, "second": {"900 K": 146}, "third": {"900 K": -469}}, "undoped_conductivity_over_relaxation_time_1e18_per_ohm_m_s": {"900 K": 0.00028}, "undoped_conductivity_over_relaxation_time_by_axis_1e18_per_ohm_m_s": {"best conducting": {"900 K": 0.00038}, "second": {"900 K": 0.00032}, "third": {"900 K": 0.00015}}, "undoped_carriers_of_each_sign_per_cm3": {"900 K": 3100000000000000.0}, "fermi_level_below_the_valence_band_top_eV": {"300 K": [-0.07, -0.01, 0.08, 0.26], "600 K": [-0.22, -0.09, 0.04, 0.23], "900 K": [-0.4, -0.22, -0.03, 0.2]}, "conductivity_mass_in_electron_masses": {"300 K": [0.49, 0.5, 0.54, 0.68], "600 K": [0.57, 0.57, 0.59, 0.72], "900 K": [0.65, 0.65, 0.67, 0.77]}, "seebeck_mass_in_electron_masses": {"300 K": [0.82, 0.84, 1.1, 2.3], "600 K": [1.2, 1.3, 1.4, 2.2], "900 K": [1.6, 1.6, 1.7, 2.1]}, "highest_power_factor_over_relaxation_time_1e10_W_per_m_K2_s": {"300 K": 19, "600 K": 52, "900 K": 85}, "doping_at_that_power_factor_per_cm3": {"300 K": 1e+21, "600 K": 1e+21, "900 K": 1e+21}, "seebeck_coefficient_at_that_power_factor_microvolt_per_K": {"300 K": 68, "600 K": 116, "900 K": 153}, "with_a_coefficient_of_at_least_100_microvolt_per_K": {"highest_power_factor_over_relaxation_time_1e10_W_per_m_K2_s": {"300 K": 11}, "doping_at_that_power_factor_per_cm3": {"300 K": 2e+20}, "seebeck_coefficient_at_that_power_factor_microvolt_per_K": {"300 K": 101}}, "gap_of_these_bands_eV": 1.65}, "ground_state": {"method": "r²SCAN", "program": "dft", "energy_above_hull_meV_per_atom": 79, "magnetic_order": "none"}, "notes_on_the_results": {"notes": ["The bands are r²SCAN's, corrected by a fit to HSE06's own levels at 59 k-points. Near the edges the fit misses a point that is left out of it by about 4 meV, on average.", "The bands have a gap of 1.65 eV, against a gap of 1.05 eV in r²SCAN with spin–orbit coupling.", "Within 0.3 eV of their top, the valence bands have maxima at Γ (one valley), at Γ (one valley, 0.11 eV lower), at a point near k = (0.29, 0.26, −0.08) (4 valleys, 0.23 eV lower) and at a point near k = (0, 0.55, 0) (2 valleys, 0.23 eV lower). Here k is in the reciprocal axes of the conventional cell. Valleys with a barrier of under 15 meV between them count as one.", "The undoped values hang on the gap, and the coefficient above all on the assumption that electrons and holes have the same relaxation time. At 900 K they hold only for a perfect crystal, since a real one's defects can outnumber so few carriers. At 900 K the coefficient can be tens of μV/K off, since the sums count no state over 18 kT from the Fermi level. At 300 and 600 K the gap is too wide for the sums to give them.", "The highest power factor is sought among the dopings of 10¹⁷ to 10²¹ per cm³ that give the coefficient the carriers' own sign, and leave the Fermi level within 0.5 eV of the gap. At 300, 600 and 900 K it is still rising at one of those limits. At 300 K its coefficient is under 100 μV/K in size, so the carriers' own conduction of heat would leave a poor thermoelectric.", "The remaining notes are on the crystal's structure and ground state.", "At its size, the gap in r²SCAN is typically 20 to 40% too narrow, by our tests, and can be under half the real one."]}, "run_times": {"this_property": ["r²SCAN+SOC single point with band energies, 7 runs (11 atoms, 80 k-points): from 10 s (bands at 12 k-points) to 29 s (bands at 151 k-points) on 16 vCPUs (Intel Xeon), summing to 2.2 min.", "Gaussian-process model of a hybrid's correction to the bands, 3 runs: 1 to 2 s each on 4 vCPUs (AMD EPYC), summing to 5 s.", "HSE06+SOC single point with band energies, 2 runs (11 atoms, 30 k-points, light settings): 79 s (bands at 20 k-points) and 90 s (bands at 27 k-points) on 16 vCPUs (Intel Xeon).", "BoltzTraP2, band interpolation and Boltzmann transport (11 atoms, 6 bands, 604 irreducible k-points): 10 s on 4 vCPUs (AMD EPYC).", "BoltzTraP2, band interpolation and search for valleys (11 atoms, 6 bands, 604 irreducible k-points): 6 s on 4 vCPUs (AMD EPYC).", "Together these used 81 vCPU-minutes."]}}